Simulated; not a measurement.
{"formula": "Mo2O2(PO4)(P2O7)", "space_group": "Cc", "property": "Bader charges", "method": {"name": "r²SCAN+U (U = 2.7 eV on Mo), with Bader's analysis of the density", "program": "our DFT code", "known_error": "In our tests on over 100 crystals, our DFT code's and VASP's mean charges of an element differed by 0.01 e in the median, and by about 0.3 e at most, in perchlorates, where our DFT code's match a calculation with all the electrons."}, "notes": ["Sites are numbered by element in the order of the structure's list, and are given only where an element's atoms differ by 0.05 e or more.", "A Bader charge is not an oxidation state: in a salt it's usually smaller, and in an alloy it also counts how the atoms share the space.", "Our own script averages the atoms' charges, and gives any maximum of the density on a bond between two like atoms of a non-metal or metalloid to those atoms.", "The remaining notes are on the crystal's structure and ground state.", "The gap in r²SCAN+U may be too narrow, but a U on Mo or W can also open a gap in a crystal that is really a metal.", "r²SCAN+U can choose the wrong magnetic order, or give one to a crystal that really has none.", "A U can give moments to a compound with one d electron that really has none, as it does the metal SrVO₃, and VO₂, whose ions really pair."], "caution": "The crystal's structure or ground state is in some doubt; see the notes after the results.", "values": {"mean_charges_e": {"Mo": 2.83, "P": 3.89, "O": -1.33}, "charges_of_unlike_sites_e": {"Mo1": 2.7, "Mo2": 2.97, "O1": -1.47, "O2": -0.73, "O3": -1.36, "O4": -1.5, "O5": -1.45, "O6": -1.38, "O7": -1.59, "O8": -1.46, "O9": -1.36, "O10": -1.51, "O11": -1.45, "O12": -0.68, "O13": -1.42}, "mean_basin_volumes_Å3": {"Mo": 9.3, "P": 2.8, "O": 16.2}}, "structure": {"cell": {"a": 10.659, "b": 14.664, "c": 8.836, "beta": 126.01}, "sites": [["Mo", "4a", 0, 0.0895, 0], ["Mo", "4a", 0.0079, 0.4092, 0.6561], ["P", "4a", 0.1992, 0.2123, 0.8934], ["P", "4a", 0.253, 0.4921, 0.5808], ["P", "4a", 0.3075, 0.2107, 0.2693], ["O", "4a", 0.0819, 0.1405, 0.8579], ["O", "4a", 0.0908, 0.0099, 0.557], ["O", "4a", 0.1199, 0.4317, 0.5518], ["O", "4a", 0.1433, 0.2811, 0.7434], ["O", "4a", 0.1673, 0.1603, 0.232], ["O", "4a", 0.1811, 0.4506, 0.9004], ["O", "4a", 0.2517, 0.2648, 0.0806], ["O", "4a", 0.3061, 0.4461, 0.245], ["O", "4a", 0.3501, 0.1636, 0.9463], ["O", "4a", 0.3786, 0.2778, 0.4242], ["O", "4a", 0.3805, 0.4319, 0.6099], ["O", "4a", 0.4097, 0.0065, 0.5937], ["O", "4a", 0.4262, 0.1411, 0.2891]], "relaxed_in": "r²SCAN+U (U = 2.7 eV on Mo)", "starting_structure": "a calculated one from the Alexandria database"}, "ground_state": {"method": "r²SCAN+U", "program": "our DFT code", "energy_above_hull_meV_per_atom": 10, "magnetic_order": "ferromagnetic", "kind_of_order_is_decided_in_this_method": false}, "notes_on_the_results": {"notes": ["The basins leave out 15% of the cell, where the density is under 0.001 electrons per bohr³.", "The remaining notes are on the crystal's structure and ground state.", "The crystal lies 10 meV per atom above another structure of this formula, one from the Materials Project in space group P2_1/c.", "The magnetic order is undecided, since the lowest states are too close to rank with confidence."]}, "run_times": {"this_property": ["Our DFT code, r²SCAN+U single point with Bader charges (36 atoms, 80 k-points, spin-polarised): 2.1 min on 16 vCPUs (AMD EPYC)."]}}